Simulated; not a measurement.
{"formula": "NaAcP2S6", "space_group": "P-1", "property": "relaxed structure and formation energy", "method": {"name": "r²SCAN", "program": "dft", "known_error": "On compounds other than oxides and halides in our tests, it missed measured formation enthalpies by 0.06 eV per atom and volumes by 1.6% on average."}, "notes": ["The values with spin–orbit coupling rest on a further run, with no atom moved. All the others leave it out.", "The hull is built from a list of measured and predicted phases of these elements, in the same method. Most of those were relaxed by a learned potential and then loosely by DFT, which in a few left the potential's cell as it was.", "A label such as P1 counts that element's sites, in the structure's order.", "The formation energy is relative to bcc Na, fcc Ac, black P (measured enthalpies usually start from red P or else from white P, which lies higher) and orthorhombic S₈.", "Our list of phases has no other structure of this formula, so none was compared.", "Actinium has no stable isotope, so this crystal is radioactive.", "The gap in r²SCAN is typically 20 to 30% too narrow, by our tests."], "values": {"formation_energy_eV_per_atom": -1.154, "energy_above_hull_meV_per_atom": 0, "cohesive_energy_eV_per_atom": 4.06, "band_gap_eV": 3.26, "gap_is_direct": true, "least_direct_gap_eV": 3.26, "density_g_per_cm3": 3.3, "volume_Å3_per_atom": 25.34, "magnetic_order": "none", "formation_energy_with_spin_orbit_eV_per_atom": -1.152, "band_gap_with_spin_orbit_eV": 3.26, "least_direct_gap_with_spin_orbit_eV": 3.26, "dimensions_of_bonding": 3, "is_polar": false, "nearest_neighbours_Å": {"P–S": 2.01, "Na–S": 2.85, "Ac–S": 3.03}, "neighbours": {"Na": "7 S at 2.85 to 3.53 Å [1 more S at 3.93 Å]", "Ac": "8 S at 3.03 to 3.19 Å", "P1 and P2": "3 S at 2.01 to 2.05 Å and 1 P at 2.23 to 2.24 Å", "S1 and S6": "1 P at 2.01 to 2.02 Å, 1 Na at 2.85 to 2.95 Å and 1 Ac at 3.06 to 3.10 Å", "S2": "1 P at 2.01 Å, 1 Ac at 3.03 Å and 2 Na at 3.35 and 3.53 Å", "S3": "1 P at 2.03 Å, 2 Na at 2.93 and 3.23 Å and 1 Ac at 3.09 Å", "S4": "1 P at 2.04 Å and 2 Ac at 3.07 and 3.17 Å", "S5": "1 P at 2.05 Å, 2 Ac at 3.17 and 3.19 Å and 1 Na at 3.22 Å"}, "shortest_distances_of_other_pairs_Å": {"Na–P": 3.68}, "lowest_mixture_of_other_formulas": [{"formula": "AcPS4", "space_group": "I4_1/acd", "share_of_atoms": 0.6, "formation_energy_eV_per_atom": -1.36, "structure_is_by_analogy": true}, {"formula": "Na4P2S6", "space_group": "C2/m", "share_of_atoms": 0.3, "formation_energy_eV_per_atom": -1.012, "structure_is_from": "the Materials Project"}, {"formula": "PS", "space_group": "P2_1/c", "share_of_atoms": 0.1, "formation_energy_eV_per_atom": -0.194, "structure_is_by_analogy": true}], "energy_above_that_mixture_meV_per_atom": -15}, "structure": {"cell": {"a": 7.18, "b": 7.402, "c": 9.582, "alpha": 87.76, "beta": 85.86, "gamma": 86.8}, "sites": [["Na", "2i", 0.0115, 0.0923, 0.2203], ["Ac", "2i", 0.4868, 0.6076, 0.2503], ["P", "2i", 0.1357, 0.5395, 0.536], ["P", "2i", 0.4399, 0.8935, 0.9393], ["S", "2i", 0.105, 0.536, 0.7477], ["S", "2i", 0.1868, 0.7842, 0.4471], ["S", "2i", 0.2124, 0.8087, 0.056], ["S", "2i", 0.321, 0.3364, 0.4685], ["S", "2i", 0.3497, 0.3047, 0.0624], ["S", "2i", 0.3846, 0.9997, 0.7496]], "relaxed_in": "r²SCAN", "before_relaxation": {"source": "a guess, made by putting other elements into another crystal's structure, and relaxing or resizing it with learned potentials", "space_group": "P-1", "cell": {"a": 7.163, "b": 7.263, "c": 9.623, "alpha": 87.1, "beta": 85.62, "gamma": 86.82}, "sites": [["Na", "2i", 0.0099, 0.0879, 0.2143], ["Ac", "2i", 0.4862, 0.5947, 0.2533], ["P", "2i", 0.1334, 0.5366, 0.541], ["P", "2i", 0.4459, 0.8894, 0.9391], ["S", "2i", 0.0896, 0.5264, 0.7512], ["S", "2i", 0.1967, 0.7872, 0.458], ["S", "2i", 0.2128, 0.8003, 0.0491], ["S", "2i", 0.3153, 0.326, 0.4753], ["S", "2i", 0.3373, 0.3051, 0.0587], ["S", "2i", 0.3944, 0.9929, 0.7477]]}}, "notes_on_the_results": {"notes": ["DFT reaches this structure both by itself and after a learned potential has taken the relaxation's first steps. No distortion of lower symmetry was looked for, except any that an order of spins or orbitals brings, so the crystal may be unstable against one.", "Through its 7 S, Na shares edges with 2 Na, 1 Ac and 2 P, and corners with 6 Ac and 3 P. Through its 8 S, Ac shares edges with 1 Na, 2 Ac and 3 P, and corners with 6 Na and 2 P. Through its 3 S, P1 shares edges with 1 Na and 2 Ac, and a corner with 1 Na. Through its 3 S, P2 shares edges with 1 Na and 1 Ac, and corners with 2 Na and 2 Ac.", "The PS in the mixture lies 30 meV per atom below a measured form, which is in space group C2/c (COD 2106562).", "No moments survive from a start with parallel spins.", "The band gap is direct, at the zone-boundary point k = (0.5, 0, 0.5). Here k is in the reciprocal axes of the conventional cell."]}, "run_times": {"relaxation_and_ground_state": ["The learned potential PET-MAD, first guess at the structure, which DFT may not use (20 atoms): 20 s on 4 vCPUs (AMD EPYC).", "r²SCAN single point, 3 runs (20 atoms): from 22 s (80 k-points) to 33 s (24 k-points, spin-polarised) on 16 vCPUs (Intel Xeon), summing to 87 s.", "r²SCAN single point (20 atoms, 18 k-points): 31 s on 4 vCPUs (Intel Xeon).", "r²SCAN relaxation, 2 runs (20 atoms): 57 s (18 k-points, 6 steps) and 83 s (24 k-points, 10 steps) on 16 vCPUs (Intel Xeon).", "r²SCAN single point with band energies, 2 runs (20 atoms, 24 k-points): 17 s (bands at 14 k-points) and 39 s (bands at 88 k-points) on 16 vCPUs (Intel Xeon).", "r²SCAN+SOC single point with band energies (20 atoms, 18 k-points, bands at 11 k-points): 2.1 min on 16 vCPUs (Intel Xeon).", "Together these used 1.9 vCPU-hours."]}}